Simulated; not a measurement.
{"material": "amorphous SiO₂/largely crystalline HfO₂ with an oxide layer of 75% Y and 25% Tl", "family": "dipole layers between amorphous silica and largely crystalline hafnia", "design": {"dopant": "Tl", "codopant": "Y", "share": 75}, "added_cations_1e14_per_cm2": {"Tl": 1.81, "Y": 5.44}, "method": "Learned potentials made this structure. NEP89 quenched the two films, and PET-MAD relaxed them, and then, with every mass set to 25 u, melted the middle of the stack at 5000 K, held it at 3200 K for 4.5 ps, cooled it to 1400 K in 9 ps and then to 100 K, and relaxed it. r²SCAN at 500 eV (PAW, Γ point, dipole correction) then relaxed it for up to 12 steps, towards 0.12 eV/Å. Atoms tagged 0 stayed where the potentials put them, and those tagged 2 moved as one body. The undoped stacks' and crystalline oxides' values were calculated beforehand in the DFT code, with the same PAW files. A threshold shift is the vacuum step of a blank, which is the same stack with a layer of HfO₂, less this stack's.", "check_against_measurements": "This method missed its check: for six elements, differences between mean shifts were 0.32 V off, where 0.25 was allowed and predicting no change gives 0.44. That supports a large change's direction, and not its size. The other quantities are unchecked. No measured shift was compared for Tl. Measured with Y alone, in other stacks: −0.14 V for 0.1 nm of its oxide, and −0.22 V for 0.7 nm (Zheng et al., IEEE Transactions on Electron Devices, 2022).", "limits": "There is no silicon channel, gate metal or fixed charge, and the layer was put at the interface by hand. The potentials have no explicit long-range electrostatics. PET-MAD's energies favour large dipoles more than r²SCAN's do, so it probably exaggerates differences between layers. The slab's free faces can set its gap. The melt's height is fixed by an assumed volume for each oxide, which the added thickness mostly repeats.", "note": "This is one small glass. Its step scatters from glass to glass by 0.6 to 1.2 V, depending on the layer, so only the mean of many is a prediction. A state's shares are as the DFT code divides it among the atoms, and another division would give other shares.", "zero_of_the_shifts": "The blank only adds HfO₂ to HfO₂, which should shift nothing, yet its vacuum step lies 0.26 ± 0.05 V from that of the stack with no layer, for an unknown cause. So the zero of these shifts is unsure by about that much, and those from the blank were mostly more negative than the measured ones.", "threshold_shift_of_all_cells_V": {"mean": -0.614, "standard_error": 0.071, "cells": 126, "mean_from_the_stack_with_no_layer": -0.345}, "r2SCAN": {"vacuum_step_hafnia_less_silica_eV": -1.315, "slab_gap_eV": 4.08, "highest_filled_state_shares": {"O": 0.68, "Si": 0.02, "Hf": 0.01, "Tl": 0.27, "Y": 0.02}, "lowest_empty_state_shares": {"O": 0.39, "Si": 0.0, "Hf": 0.6, "Tl": 0.01, "Y": 0.0}, "threshold_shift_V": -0.54, "largest_force_left_eV_per_angstrom": 0.095, "dopants": {"Tl": {"effective_coordination_number": 3.83, "oxygen_bond_angstrom": 2.702, "share_of_its_oxygens_on_Si": 0.78, "share_of_its_oxygens_on_Hf": 0.22}, "Y": {"effective_coordination_number": 5.75, "oxygen_bond_angstrom": 2.277, "share_of_its_oxygens_on_Si": 0.42, "share_of_its_oxygens_on_Hf": 0.65}}, "Si_O_Si_bridges": 44, "oxygens_on_one_Si": 9, "O_O_bonds": 0}, "structure_from_the_learned_potentials": {"cell_angstrom": [10.5, 10.5, 29.0], "elements": "O O O O O O O O O O Si O O Si O Si O Si Si Si O O Si O Si Si O O O O O O O O O Si Si Si Si O O O O Si Si Si Si O O O O O O Si O Si Si Si O Si Si O O O Si O O O O O O O Hf O O Hf O O O Hf Hf O Hf O Hf Hf Hf Hf O Hf O O Hf O O O Hf Hf Hf O O O O O O O O O O O O Hf Hf O Hf Hf O O O Hf O O Hf O O O O O Hf O O O O O O Hf O O Hf O O O O Hf Tl Y O O Y O O O Y Y O O Tl O O O Y Y", "tags": "000000101001100110010111001110000001011111110011010100101011101010111111111211222211112211212122112222211112221211221211111121212122122122112222111111111111111111", "positions_angstrom": [[5.554, 1.892, 6.113], [6.562, 4.452, 5.605], [10.26, 9.547, 7.55], [0.335, 1.472, 8.669], [4.855, 10.169, 7.477], [3.696, 0.195, 5.137], [7.399, 4.961, 14.544], [0.95, 10.071, 5.223], [0.528, 7.265, 10.164], [6.982, 8.707, 7.578], [5.445, 3.518, 6.407], [4.84, 4.347, 16.022], [2.672, 7.217, 14.156], [2.313, 3.588, 6.041], [0.058, 5.784, 7.816], [3.223, 7.352, 8.957], [3.765, 1.957, 15.683], [0.138, 5.9, 6.201], [1.889, 1.726, 8.273], [2.829, 8.633, 13.426], [4.656, 7.613, 8.382], [1.942, 7.733, 7.981], [3.893, 3.42, 15.042], [7.808, 3.578, 9.589], [2.177, 0.62, 5.597], [10.296, 10.442, 8.879], [3.984, 3.034, 11.267], [3.018, 8.248, 10.295], [8.2, 1.57, 11.457], [8.821, 9.131, 5.52], [3.919, 3.954, 5.949], [5.776, 3.847, 7.997], [0.394, 7.495, 5.852], [2.238, 0.575, 7.205], [6.264, 9.827, 5.337], [5.375, 9.36, 11.437], [7.304, 8.705, 5.965], [4.307, 1.621, 10.466], [1.089, 6.552, 8.793], [2.575, 4.272, 14.771], [8.969, 10.263, 9.881], [6.265, 5.628, 9.944], [2.55, 5.848, 9.243], [5.013, 3.767, 12.254], [7.601, 5.665, 6.047], [6.919, 4.729, 8.801], [8.406, 10.398, 11.497], [2.616, 9.904, 14.413], [7.612, 5.646, 7.669], [5.855, 1.847, 9.922], [9.173, 5.46, 5.6], [9.314, 9.886, 12.721], [2.057, 3.175, 7.588], [10.387, 9.056, 6.008], [0.961, 9.852, 9.896], [5.102, 0.3, 5.993], [6.157, 6.249, 11.445], [5.566, 8.991, 8.343], [9.222, 4.061, 13.056], [1.458, 8.562, 10.702], [7.157, 2.516, 10.641], [7.103, 7.134, 5.51], [4.985, 5.367, 12.224], [1.957, 2.213, 5.174], [8.52, 5.482, 13.377], [1.336, 4.87, 5.691], [5.512, 9.607, 9.793], [5.658, 7.719, 11.287], [4.445, 0.43, 11.575], [7.576, 6.114, 12.195], [3.051, 1.548, 9.43], [6.89, 9.871, 11.864], [6.598, 5.816, 16.251], [6.864, 4.43, 17.782], [4.774, 4.613, 19.593], [1.295, 7.26, 22.331], [9.71, 9.274, 18.911], [1.294, 4.548, 20.074], [8.294, 5.894, 23.807], [10.045, 4.595, 23.436], [4.797, 2.011, 22.334], [4.797, 5.892, 23.803], [9.926, 5.611, 19.753], [8.302, 1.469, 20.029], [1.277, 3.237, 18.613], [7.105, 0.454, 16.449], [6.543, 9.844, 23.433], [6.548, 4.598, 23.434], [8.282, 6.956, 20.193], [6.355, 0.499, 19.736], [6.543, 8.371, 22.041], [10.196, 1.758, 18.22], [1.294, 2.009, 22.335], [1.281, 1.816, 20.265], [1.294, 8.7, 23.856], [8.293, 0.642, 23.81], [8.372, 8.129, 17.813], [10.199, 0.485, 19.717], [10.043, 9.846, 23.434], [3.046, 3.121, 22.05], [10.045, 3.121, 22.048], [8.292, 8.701, 23.853], [4.798, 3.451, 23.86], [0.665, 8.483, 16.341], [8.204, 2.33, 16.283], [4.776, 7.041, 20.163], [2.682, 4.618, 17.904], [4.791, 0.642, 23.806], [10.045, 8.371, 22.044], [3.045, 8.372, 22.044], [4.829, 1.835, 20.215], [8.294, 7.259, 22.329], [3.048, 5.863, 19.655], [2.881, 1.943, 18.258], [4.794, 7.26, 22.329], [3.046, 4.595, 23.436], [6.49, 1.707, 18.105], [1.296, 5.89, 23.804], [4.595, 9.914, 19.44], [6.566, 5.646, 19.726], [7.0, 9.589, 18.434], [8.226, 4.354, 19.914], [1.002, 8.217, 18.264], [2.892, 7.315, 18.033], [8.296, 3.452, 23.86], [6.661, 6.944, 18.136], [10.042, 5.842, 21.848], [4.821, 3.099, 13.717], [8.295, 2.009, 22.336], [8.086, 7.172, 16.023], [1.294, 3.449, 23.863], [3.037, 0.593, 21.849], [6.74, 0.922, 14.54], [3.045, 5.844, 21.85], [10.04, 0.593, 21.851], [3.084, 0.666, 19.762], [4.794, 8.7, 23.857], [6.542, 0.594, 21.85], [8.399, 2.991, 18.252], [1.593, 9.955, 19.187], [1.292, 0.641, 23.808], [6.546, 5.843, 21.846], [6.548, 3.122, 22.047], [3.043, 9.847, 23.434], [1.286, 5.219, 12.633], [9.62, 8.52, 14.642], [5.325, 9.99, 16.292], [1.591, 8.676, 12.304], [4.624, 0.336, 14.346], [1.272, 7.079, 20.143], [9.981, 6.843, 18.159], [8.572, 9.653, 16.307], [3.012, 6.121, 15.977], [7.836, 2.752, 14.099], [6.562, 3.322, 11.965], [10.044, 4.227, 18.123], [1.198, 0.864, 15.713], [4.992, 6.964, 16.127], [4.383, 8.976, 12.885], [9.622, 6.576, 13.771], [4.972, 8.403, 17.875], [4.714, 3.185, 17.987]]}, "structure_after_r2SCAN": {"cell_angstrom": [10.5, 10.5, 29.0], "elements": "O O O O O O O O O O Si O O Si O Si O Si Si Si O O Si O Si Si O O O O O O O O O Si Si Si Si O O O O Si Si Si Si O O O O O O Si O Si Si Si O Si Si O O O Si O O O O O O O Hf O O Hf O O O Hf Hf O Hf O Hf Hf Hf Hf O Hf O O Hf O O O Hf Hf Hf O O O O O O O O O O O O Hf Hf O Hf Hf O O O Hf O O Hf O O O O O Hf O O O O O O Hf O O Hf O O O O Hf Tl Y O O Y O O O Y Y O O Tl O O O Y Y", "tags": "000000101001100110010111001110000001011111110011010100101011101010111111111211222211112211212122112222211112221211221211111121212122122122112222111111111111111111", "positions_angstrom": [[5.554, 1.892, 6.113], [6.562, 4.452, 5.605], [10.26, 9.547, 7.55], [0.335, 1.472, 8.669], [4.855, 10.169, 7.477], [3.696, 0.195, 5.137], [7.562, 5.147, 14.32], [0.95, 10.071, 5.223], [0.509, 7.302, 10.141], [6.982, 8.707, 7.578], [5.445, 3.518, 6.407], [4.849, 4.653, 15.633], [2.645, 7.451, 14.003], [2.313, 3.588, 6.041], [0.058, 5.784, 7.816], [3.219, 7.351, 8.954], [3.859, 2.233, 15.573], [0.138, 5.9, 6.201], [1.889, 1.726, 8.273], [2.826, 8.868, 13.306], [4.656, 7.613, 8.382], [1.944, 7.744, 7.976], [3.823, 3.646, 14.824], [7.871, 3.645, 9.57], [2.177, 0.62, 5.597], [10.296, 10.442, 8.879], [4.122, 3.269, 10.887], [3.006, 8.236, 10.298], [8.27, 1.678, 11.409], [8.821, 9.131, 5.52], [3.919, 3.954, 5.949], [5.776, 3.847, 7.997], [0.394, 7.495, 5.852], [2.238, 0.575, 7.205], [6.264, 9.827, 5.337], [5.406, 9.464, 11.393], [7.304, 8.705, 5.965], [4.39, 1.733, 10.333], [1.085, 6.566, 8.784], [2.457, 4.455, 14.679], [8.954, 10.3, 9.84], [6.214, 5.645, 9.899], [2.534, 5.854, 9.238], [5.013, 3.904, 12.055], [7.601, 5.665, 6.047], [6.919, 4.729, 8.801], [8.421, 10.506, 11.431], [2.661, 10.19, 14.221], [7.612, 5.646, 7.669], [5.968, 1.853, 9.818], [9.173, 5.46, 5.6], [9.365, 10.06, 12.637], [2.057, 3.175, 7.588], [10.387, 9.056, 6.008], [0.976, 9.873, 9.849], [5.102, 0.3, 5.993], [6.209, 6.362, 11.358], [5.566, 8.991, 8.343], [9.377, 4.285, 12.758], [1.45, 8.594, 10.666], [7.197, 2.575, 10.59], [7.103, 7.134, 5.51], [5.078, 5.496, 12.206], [1.957, 2.213, 5.174], [8.657, 5.678, 13.15], [1.336, 4.87, 5.691], [5.462, 9.69, 9.76], [5.713, 7.829, 11.23], [4.527, 0.653, 11.548], [7.683, 6.276, 11.984], [3.084, 1.536, 9.387], [6.92, 9.985, 11.807], [6.645, 6.132, 15.923], [6.861, 4.765, 17.455], [4.786, 5.04, 19.269], [1.283, 7.724, 21.979], [9.704, 9.677, 18.598], [1.28, 4.983, 19.739], [8.282, 6.358, 23.455], [10.033, 5.059, 23.084], [4.785, 2.475, 21.982], [4.785, 6.356, 23.451], [9.93, 6.025, 19.412], [8.297, 1.909, 19.669], [1.272, 3.652, 18.285], [7.096, 0.772, 16.154], [6.531, 10.308, 23.081], [6.535, 5.062, 23.082], [8.284, 7.41, 19.82], [6.332, 0.896, 19.396], [6.531, 8.835, 21.689], [10.226, 2.151, 17.881], [1.282, 2.473, 21.983], [1.264, 2.262, 19.928], [1.281, 9.164, 23.504], [8.28, 1.106, 23.458], [8.368, 8.489, 17.543], [10.202, 0.894, 19.38], [10.03, 10.31, 23.082], [3.034, 3.585, 21.697], [10.033, 3.585, 21.696], [8.28, 9.165, 23.501], [4.786, 3.915, 23.508], [0.686, 9.009, 16.064], [8.285, 2.609, 16.012], [4.763, 7.49, 19.811], [2.725, 5.001, 17.63], [4.779, 1.106, 23.454], [10.033, 8.835, 21.692], [3.032, 8.836, 21.692], [4.819, 2.269, 19.862], [8.282, 7.723, 21.976], [3.056, 6.284, 19.328], [2.852, 2.357, 17.945], [4.782, 7.724, 21.977], [3.034, 5.059, 23.084], [6.477, 2.065, 17.764], [1.283, 6.354, 23.452], [4.575, 10.352, 19.052], [6.57, 6.035, 19.395], [6.998, 9.949, 18.16], [8.228, 4.786, 19.596], [1.02, 8.646, 17.964], [2.889, 7.692, 17.702], [8.283, 3.916, 23.508], [6.668, 7.292, 17.797], [10.03, 6.306, 21.496], [4.488, 3.182, 13.395], [8.283, 2.473, 21.984], [8.143, 7.463, 15.742], [1.282, 3.913, 23.511], [3.025, 1.057, 21.497], [6.737, 1.292, 14.266], [3.033, 6.308, 21.497], [10.028, 1.057, 21.498], [3.075, 1.089, 19.424], [4.782, 9.164, 23.505], [6.53, 1.058, 21.497], [8.414, 3.355, 17.933], [1.574, 10.384, 18.877], [1.28, 1.105, 23.456], [6.534, 6.308, 21.494], [6.535, 3.586, 21.694], [3.031, 10.311, 23.082], [1.357, 5.334, 12.457], [9.666, 8.725, 14.425], [5.355, 10.284, 15.977], [1.548, 8.883, 12.238], [4.617, 0.701, 14.06], [1.275, 7.52, 19.818], [10.028, 7.247, 17.816], [8.539, 9.952, 16.005], [3.086, 6.355, 15.746], [8.073, 2.934, 13.846], [6.565, 3.385, 11.898], [10.027, 4.627, 17.8], [1.107, 1.078, 15.431], [5.038, 7.268, 15.82], [4.381, 9.137, 12.744], [9.746, 6.777, 13.54], [4.973, 8.757, 17.55], [4.723, 3.544, 17.683]]}, "run_times": ["melt and quench of 2 cells with the learned potential PET-MAD, 64 runs (162 atoms): 1,993 to 5,493 s each on 4 vCPUs (AMD EPYC, Intel Xeon).", "r²SCAN relaxation, 126 runs (162 atoms): 98 to 1,571 s each on 16 vCPUs (AMD EPYC, Intel Xeon).", "HSE06 single point, 3 runs (162 atoms): 834 to 1,563 s each on 16 vCPUs (Intel Xeon)."]}